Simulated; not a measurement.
{"material": "amorphous Al₀.₉Si₀.₁N₁.₀₃ on InAlAs₂", "family": "amorphous insulators on silicon, germanium and other cubic channels", "design": {"channel": "InAlAs2", "host": "Al", "guest": "Si", "share": 0.1, "nitrogen": 1}, "what": "one cell of amorphous Al₀.₉Si₀.₁N₁.₀₃", "formula": "Al59N67Si6", "method": "Quenched from the melt with the learned potential PET-MAD, which also gave the vibrations, and relaxed with its cell in r²SCAN (our DFT code). The gap with vibrations is from one snapshot, so its difference from the gap at rest is noisy. A gap is at Γ. It passes over one filled level for every 20 anions, and up to as many empty ones that are spread over fewer than ten atoms. Our DFT code is version 0.2.0, and VASP is version 6.6.1, in our patched build r10. PET-MAD gives forces in two ways, as the gradient of its energy and by a quicker direct prediction, which needn't agree with it. This cell was quenched with the gradient, and the glasses in the method's own check against measurements with the direct forces. The optical permittivity is from r²SCAN in VASP.", "check_against_measurements": {"summary": "This method failed its check, against internal photoemission from one group on 12 channels and photoemission from seven groups on silicon. Between channels, a change in the insulator's conduction edge over the channel's valence edge was 0.68 eV off (root mean square), where 0.5 was allowed and predicting no change gives 0.70. A change of insulator was 0.69 eV off for electrons, against 0.64, and 0.87 for holes, against 0.92. Without silica, both were about twice as far off as predicting no change. Against internal photoemission, the conduction edges of insulators other than silica lay 0.5 eV too low on silicon, on average, and 0.5 eV too high on germanium. Barriers for holes were 0.7 eV too high on average, and Al₂O₃'s and HfO₂'s on silicon 0.9 to 2.3 eV too high. Nine of the alloy channels weren't compared, SiGe among them. The channel's gap, which the barrier for electrons subtracts, is unchecked, as are the density, the permittivity and the bonds.", "properties": {}}, "caveats": ["By our own rule, a cell is partly crystallised if its cations' strongest Bragg peak is over half a perfect crystal's. Glassy ones have 0.15 to 0.4 of it, and some lie between.", "The hybrid's gaps of these glasses can miss those of real films by about 2 eV either way. Silica's is 9.9 eV against a measured 8.9 (Afanas'ev and Stesmans, 2000)."], "quench_ps": 13.8, "partly_crystallised": false, "density_g_cm3": 3.0, "optical_permittivity_zz": 4.3, "gap_ev": {"r2scan": 2.761, "hse06": 3.519, "dielectric_dependent_pbe0": 4.113, "dielectric_dependent_pbe0_with_vibrations": 3.875}, "cations": {"Al": {"anions_around": 4.017, "median_bond_angstrom": 1.901}, "Si": {"anions_around": 4.0, "median_bond_angstrom": 1.741}}, "largest_force_left_ev_angstrom": 0.034, "structure_from_learned_potential": {"lattice_angstrom": [[11.491, 0.0, 0.0], [0.0, 11.491, 0.0], [0.0, 0.0, 11.491]], "sites_fractional": [["Si", 0.3991, 0.9987, 0.3721], ["Al", 0.9061, 0.827, 0.465], ["Al", 0.3318, 0.8929, 0.611], ["Al", 0.1764, 0.1319, 0.9438], ["N", 0.6657, 0.072, 0.6691], ["N", 0.1195, 0.1078, 0.3522], ["N", 0.9299, 0.5988, 0.2015], ["N", 0.0669, 0.4838, 0.374], ["Al", 0.7951, 0.1955, 0.2726], ["N", 0.9184, 0.2938, 0.3026], ["Al", 0.6281, 0.6705, 0.8419], ["N", 0.3923, 0.4203, 0.065], ["N", 0.815, 0.0722, 0.3839], ["Al", 0.204, 0.6108, 0.9509], ["N", 0.3972, 0.0194, 0.6789], ["N", 0.9177, 0.0416, 0.6983], ["Si", 0.1462, 0.0308, 0.4756], ["Al", 0.2248, 0.6275, 0.1922], ["Al", 0.8776, 0.5234, 0.8726], ["N", 0.974, 0.2933, 0.7856], ["N", 0.509, 0.2263, 0.6294], ["N", 0.163, 0.7441, 0.8702], ["Al", 0.4339, 0.1479, 0.778], ["N", 0.9898, 0.1341, 0.9505], ["Si", 0.1641, 0.2819, 0.5543], ["Al", 0.0052, 0.7687, 0.8543], ["N", 0.5075, 0.7291, 0.4501], ["N", 0.7204, 0.5404, 0.8451], ["Al", 0.0178, 0.7403, 0.2512], ["Al", 0.798, 0.0426, 0.5666], ["Al", 0.4549, 0.7154, 0.0368], ["Al", 0.4592, 0.6594, 0.5803], ["N", 0.9203, 0.5183, 0.7118], ["Al", 0.4883, 0.305, 0.9996], ["Al", 0.0952, 0.6209, 0.4501], ["N", 0.9405, 0.6705, 0.4839], ["Al", 0.6327, 0.4053, 0.8458], ["Al", 0.8723, 0.0958, 0.0594], ["N", 0.3834, 0.8939, 0.2682], ["Al", 0.9919, 0.5344, 0.0668], ["N", 0.9155, 0.4011, 0.9929], ["N", 0.7614, 0.8778, 0.5369], ["Al", 0.2211, 0.3826, 0.084], ["Al", 0.4408, 0.5077, 0.1995], ["Al", 0.9201, 0.7706, 0.0445], ["N", 0.0139, 0.3015, 0.5531], ["N", 0.2539, 0.332, 0.4372], ["Al", 0.6883, 0.8654, 0.9905], ["N", 0.2121, 0.9914, 0.0131], ["Al", 0.7655, 0.6079, 0.1834], ["N", 0.3874, 0.1364, 0.3231], ["N", 0.6381, 0.2233, 0.321], ["N", 0.7534, 0.0244, 0.9473], ["Al", 0.954, 0.0018, 0.332], ["N", 0.5048, 0.6639, 0.1871], ["Al", 0.04, 0.2027, 0.2472], ["Al", 0.787, 0.6094, 0.4647], ["Al", 0.4907, 0.38, 0.6689], ["Al", 0.77, 0.351, 0.0701], ["Al", 0.4526, 0.0185, 0.0129], ["N", 0.3594, 0.7456, 0.6603], ["Al", 0.385, 0.4487, 0.4286], ["N", 0.6408, 0.9058, 0.2861], ["N", 0.9504, 0.6427, 0.9477], ["N", 0.0214, 0.9454, 0.4904], ["Si", 0.6669, 0.2308, 0.6433], ["N", 0.4074, 0.4993, 0.5875], ["Si", 0.1836, 0.4155, 0.326], ["N", 0.2633, 0.5074, 0.8417], ["Al", 0.0572, 0.9655, 0.0734], ["Al", 0.6573, 0.0517, 0.3598], ["N", 0.7118, 0.6442, 0.6119], ["N", 0.7665, 0.7661, 0.096], ["Al", 0.2383, 0.3359, 0.8241], ["N", 0.4963, 0.1622, 0.086], ["Al", 0.9049, 0.021, 0.8582], ["N", 0.2963, 0.705, 0.0634], ["Si", 0.0003, 0.287, 0.9273], ["N", 0.5252, 0.8733, 0.0449], ["N", 0.1778, 0.1353, 0.5796], ["N", 0.1516, 0.298, 0.9636], ["N", 0.0684, 0.8061, 0.1149], ["N", 0.9584, 0.8971, 0.9434], ["N", 0.4616, 0.3648, 0.8346], ["N", 0.1912, 0.3731, 0.6722], ["Al", 0.8805, 0.3137, 0.4666], ["N", 0.9395, 0.7872, 0.7069], ["Al", 0.5054, 0.1928, 0.2405], ["N", 0.2783, 0.945, 0.4596], ["Al", 0.7689, 0.7865, 0.6745], ["Al", 0.0249, 0.4013, 0.6835], ["Al", 0.0206, 0.9243, 0.6531], ["N", 0.1441, 0.6276, 0.6151], ["N", 0.2772, 0.1722, 0.8206], ["N", 0.2994, 0.5086, 0.29], ["Al", 0.6504, 0.1523, 0.0012], ["N", 0.7986, 0.22, 0.574], ["N", 0.797, 0.4503, 0.4277], ["N", 0.9759, 0.0625, 0.1776], ["N", 0.66, 0.3777, 0.6879], ["N", 0.9115, 0.8474, 0.3061], ["Al", 0.2731, 0.8224, 0.3518], ["Al", 0.6685, 0.3968, 0.3259], ["Al", 0.2034, 0.8259, 0.0097], ["N", 0.1779, 0.9134, 0.6875], ["Al", 0.4082, 0.5009, 0.9102], ["N", 0.7307, 0.4521, 0.1849], ["Al", 0.564, 0.6346, 0.3361], ["Al", 0.9813, 0.6472, 0.6388], ["Al", 0.2415, 0.0635, 0.7054], ["N", 0.5233, 0.4686, 0.3423], ["N", 0.1491, 0.527, 0.0832], ["N", 0.4961, 0.6305, 0.9114], ["Al", 0.5162, 0.8384, 0.2065], ["Al", 0.9372, 0.1993, 0.666], ["Al", 0.9192, 0.4633, 0.3052], ["N", 0.1733, 0.303, 0.2197], ["Al", 0.6468, 0.9931, 0.8086], ["N", 0.7685, 0.1939, 0.1159], ["Al", 0.7564, 0.5102, 0.6828], ["Al", 0.7656, 0.8166, 0.2531], ["Al", 0.2584, 0.5217, 0.6729], ["N", 0.162, 0.7131, 0.3273], ["Al", 0.2491, 0.2021, 0.3282], ["Al", 0.6157, 0.848, 0.448], ["N", 0.681, 0.8248, 0.8196], ["N", 0.7209, 0.674, 0.3291], ["Al", 0.5166, 0.0706, 0.5916], ["Al", 0.2118, 0.7531, 0.7191], ["N", 0.5313, 0.0779, 0.884], ["N", 0.5302, 0.9965, 0.4545], ["N", 0.6488, 0.3137, 0.9686]]}, "structure_after_r2scan": {"lattice_angstrom": [[11.195, -0.226, -0.035], [-0.226, 11.328, 0.065], [-0.035, 0.065, 11.786]], "sites_fractional": [["Si", 0.3984, 0.0018, 0.3739], ["Al", 0.9031, 0.8281, 0.463], ["Al", 0.3315, 0.8836, 0.6118], ["Al", 0.1785, 0.1331, 0.9367], ["N", 0.6617, 0.0691, 0.679], ["N", 0.1161, 0.1017, 0.3518], ["N", 0.9304, 0.6, 0.2027], ["N", 0.0707, 0.4851, 0.378], ["Al", 0.7973, 0.1981, 0.2614], ["N", 0.9235, 0.2988, 0.2952], ["Al", 0.6296, 0.6717, 0.8539], ["N", 0.3929, 0.4206, 0.0647], ["N", 0.823, 0.084, 0.3787], ["Al", 0.2028, 0.61, 0.9522], ["N", 0.3978, 0.0091, 0.6839], ["N", 0.9194, 0.0415, 0.703], ["Si", 0.1493, 0.0247, 0.4745], ["Al", 0.226, 0.6291, 0.1928], ["Al", 0.8779, 0.52, 0.8698], ["N", 0.9839, 0.2982, 0.7834], ["N", 0.5049, 0.2219, 0.6322], ["N", 0.1615, 0.7445, 0.8729], ["Al", 0.4326, 0.1405, 0.7787], ["N", 0.9935, 0.1342, 0.9467], ["Si", 0.1694, 0.2824, 0.5549], ["Al", 0.0004, 0.7684, 0.8551], ["N", 0.4844, 0.733, 0.4416], ["N", 0.7171, 0.5419, 0.8409], ["Al", 0.026, 0.7473, 0.253], ["Al", 0.7941, 0.0395, 0.58], ["Al", 0.4547, 0.7192, 0.0428], ["Al", 0.4839, 0.6571, 0.5831], ["N", 0.9154, 0.5175, 0.7104], ["Al", 0.4824, 0.3028, 0.0004], ["Al", 0.0958, 0.6237, 0.4523], ["N", 0.9363, 0.671, 0.4878], ["Al", 0.6271, 0.4014, 0.8444], ["Al", 0.8729, 0.098, 0.0552], ["N", 0.386, 0.8993, 0.2712], ["Al", 0.9867, 0.5341, 0.0682], ["N", 0.9152, 0.3983, 0.9873], ["N", 0.7563, 0.8774, 0.537], ["Al", 0.222, 0.3822, 0.0848], ["Al", 0.4445, 0.5068, 0.197], ["Al", 0.9218, 0.7713, 0.0458], ["N", 0.0158, 0.3018, 0.5536], ["N", 0.2556, 0.3343, 0.436], ["Al", 0.6845, 0.8696, 0.9974], ["N", 0.2319, 0.9959, 0.0119], ["Al", 0.7614, 0.6091, 0.1852], ["N", 0.3882, 0.1412, 0.3278], ["N", 0.6399, 0.224, 0.3121], ["N", 0.7512, 0.0238, 0.9465], ["Al", 0.9599, 0.0087, 0.3311], ["N", 0.5037, 0.6697, 0.1895], ["Al", 0.0422, 0.2042, 0.2432], ["Al", 0.7822, 0.6024, 0.4607], ["Al", 0.4868, 0.3762, 0.6682], ["Al", 0.7651, 0.3513, 0.0653], ["Al", 0.4249, 0.0169, 0.015], ["N", 0.3648, 0.7321, 0.661], ["Al", 0.3893, 0.4505, 0.4293], ["N", 0.6448, 0.9115, 0.2892], ["N", 0.9443, 0.6423, 0.9512], ["N", 0.0179, 0.9447, 0.4981], ["Si", 0.6651, 0.228, 0.6475], ["N", 0.4174, 0.4986, 0.5839], ["Si", 0.186, 0.4183, 0.326], ["N", 0.2618, 0.5137, 0.8392], ["Al", 0.0636, 0.9699, 0.0743], ["Al", 0.6613, 0.0605, 0.3624], ["N", 0.6859, 0.6401, 0.6042], ["N", 0.766, 0.7703, 0.1003], ["Al", 0.2475, 0.3382, 0.8187], ["N", 0.4847, 0.1611, 0.0854], ["Al", 0.9031, 0.0186, 0.8596], ["N", 0.294, 0.7064, 0.063], ["Si", 0.006, 0.2892, 0.9227], ["N", 0.5214, 0.8797, 0.0484], ["N", 0.1866, 0.133, 0.5728], ["N", 0.1612, 0.2992, 0.9606], ["N", 0.0716, 0.8111, 0.116], ["N", 0.9632, 0.8976, 0.9434], ["N", 0.4525, 0.3658, 0.8331], ["N", 0.2028, 0.3752, 0.6685], ["Al", 0.8809, 0.3027, 0.4595], ["N", 0.9311, 0.7834, 0.7105], ["Al", 0.5024, 0.1924, 0.2342], ["N", 0.2826, 0.9371, 0.4634], ["Al", 0.7595, 0.785, 0.6734], ["Al", 0.0326, 0.4097, 0.6783], ["Al", 0.0174, 0.9213, 0.6544], ["N", 0.1419, 0.6245, 0.6163], ["N", 0.2727, 0.1687, 0.8114], ["N", 0.3034, 0.5129, 0.2867], ["Al", 0.6415, 0.1464, 1.0], ["N", 0.7957, 0.2154, 0.5746], ["N", 0.7978, 0.4444, 0.42], ["N", 0.9792, 0.0655, 0.1714], ["N", 0.6606, 0.373, 0.6931], ["N", 0.9175, 0.8504, 0.3084], ["Al", 0.309, 0.7989, 0.3698], ["Al", 0.6682, 0.3957, 0.3184], ["Al", 0.2042, 0.8262, 0.0092], ["N", 0.1769, 0.9037, 0.6866], ["Al", 0.4064, 0.5023, 0.9134], ["N", 0.7175, 0.4527, 0.1744], ["Al", 0.5573, 0.6385, 0.3345], ["Al", 0.9793, 0.6492, 0.6384], ["Al", 0.2404, 0.0577, 0.6997], ["N", 0.5251, 0.4694, 0.3403], ["N", 0.1469, 0.5248, 0.0839], ["N", 0.4985, 0.6328, 0.9251], ["Al", 0.5167, 0.8477, 0.2054], ["Al", 0.939, 0.2025, 0.6678], ["Al", 0.9253, 0.4662, 0.3067], ["N", 0.1777, 0.3045, 0.2221], ["Al", 0.6357, 0.9894, 0.8146], ["N", 0.766, 0.1922, 0.11], ["Al", 0.7488, 0.5143, 0.6851], ["Al", 0.7676, 0.8204, 0.2543], ["Al", 0.2716, 0.5317, 0.6701], ["N", 0.1704, 0.714, 0.3298], ["Al", 0.2488, 0.2043, 0.3327], ["Al", 0.6105, 0.8531, 0.4431], ["N", 0.6774, 0.8249, 0.8182], ["N", 0.7191, 0.6749, 0.3309], ["Al", 0.514, 0.066, 0.5943], ["Al", 0.2137, 0.7463, 0.7265], ["N", 0.5217, 0.0738, 0.89], ["N", 0.5337, 0.0018, 0.457], ["N", 0.6441, 0.3096, 0.964]]}, "run_times": ["r²SCAN and HSE06 on the channel's crystal in our DFT code (8 atoms): 322 s on 16 vCPUs (Intel Xeon).", "melt and quench of the insulator on the channel with PET-MAD, 10 runs (289 atoms): 1,170 to 1,772 s each on 16 vCPUs (AMD EPYC, Intel Xeon).", "r²SCAN relaxation of the stack in our DFT code, 10 runs (289 atoms): 226 to 484 s each on 16 vCPUs (Intel Xeon).", "melt, quench and vibrations of the glass with PET-MAD, on its energy's gradient, 6 runs (132 atoms): 6,051 to 6,151 s each on 4 vCPUs (AMD EPYC).", "r²SCAN relaxation of the glass in our DFT code, 6 runs (132 atoms): 72 to 266 s each on 16 vCPUs (AMD EPYC, Intel Xeon).", "levels of the glass in our DFT code, once with HSE06 and twice with dielectric-dependent PBE0, 6 runs (132 atoms): 98 to 280 s each on 16 vCPUs (AMD EPYC, Intel Xeon)."]}